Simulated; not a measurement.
{"formula": "W5NiIr6", "space_group": "Immm", "property": "relaxed structure and formation energy", "method": {"name": "r²SCAN", "program": "dft", "known_error": "On alloys and other crystals with few anions or none in our tests, it missed measured formation enthalpies by 0.05 eV per atom and volumes by 1.5% on average. Its competing phases and elements may have used any of our builds. Put on one zero, their energies agreed within 0.13 meV per atom in nine of ten, but about one magnetic run in fifty ended in another state."}, "notes": ["A learned potential took the relaxation's first steps, and DFT finished it. No distortion of lower symmetry was looked for, except any that an order of spins or orbitals brings, so the crystal may be unstable against one.", "The values with spin–orbit coupling rest on a further run, with no atom moved. All the others leave it out.", "The hull is built from a list of measured and predicted phases of these elements, in the same method. Most of those were relaxed by a learned potential and then loosely by DFT, which in a few left the potential's cell as it was.", "In our tests the cohesive energies of 22 transition metals missed by 0.4 eV per atom on average, and a compound carries its elements' errors in proportion.", "The states at the Fermi level are averaged over about 0.1 eV.", "A label such as W1 counts that element's sites, in the structure's order.", "The formation energy is relative to bcc W, ferromagnetic fcc Ni and fcc Ir.", "Our list of phases has no other structure of this formula, so none was compared."], "structure": {"cell": {"a": 3.894, "b": 7.688, "c": 11.645}, "sites": [["W", "2a", 0, 0, 0], ["W", "4i", 0, 0, 0.3341], ["W", "4j", 0.5, 0, 0.1665], ["Ni", "2d", 0.5, 0, 0.5], ["Ir", "4h", 0, 0.2452, 0.5], ["Ir", "8l", 0, 0.2506, 0.1668]], "relaxed_in": "r²SCAN", "before_relaxation": {"source": "a calculated one from the Alexandria database", "space_group": "Immm", "cell": {"a": 3.924, "b": 7.753, "c": 11.736}, "sites": [["W", "2a", 0, 0, 0], ["W", "4i", 0, 0, 0.334], ["W", "4j", 0.5, 0, 0.1664], ["Ni", "2d", 0.5, 0, 0.5], ["Ir", "4h", 0, 0.246, 0.5], ["Ir", "8l", 0, 0.2506, 0.1669]]}}, "values": {"formation_energy_eV_per_atom": -0.232, "energy_above_hull_meV_per_atom": 71, "cohesive_energy_eV_per_atom": 7.5, "band_gap_eV": 0.0, "states_at_fermi_level_per_eV_per_atom": 0.53, "unenhanced_sommerfeld_coefficient_mJ_per_K2_per_mol_of_atoms": 1.24, "density_g_per_cm3": 20.3, "volume_Å3_per_atom": 14.53, "magnetic_order": "none", "formation_energy_with_spin_orbit_eV_per_atom": -0.226, "band_gap_with_spin_orbit_eV": 0.0, "states_at_fermi_level_with_spin_orbit_per_eV_per_atom": 0.55, "dimensions_of_bonding": 3, "is_polar": false, "nearest_neighbours_Å": {"W–Ir": 2.7, "Ni–Ir": 2.71}, "neighbours": {"W1": "8 Ir (4 at 2.74 and 4 at 2.76 Å) and 4 W at 2.75 Å [cuboctahedron]", "W2": "8 Ir (2 at 2.70, 4 at 2.73 and 2 at 2.74 Å), 2 Ni at 2.74 Å and 2 W at 2.76 Å [cuboctahedron]", "W3": "8 Ir (2 at 2.73, 4 at 2.74 and 2 at 2.76 Å) and 4 W (2 at 2.75 and 2 at 2.76 Å) [cuboctahedron]", "Ni": "8 Ir (4 at 2.71 and 4 at 2.73 Å) and 4 W at 2.74 Å [cuboctahedron]", "Ir1": "6 W (2 at 2.70 and 4 at 2.76 Å), 2 Ni at 2.71 Å and 4 Ir at 2.75 Å [cuboctahedron]", "Ir2": "7 W (3 at 2.73 and 4 at 2.74 Å), 1 Ni at 2.73 Å and 4 Ir at 2.75 Å [cuboctahedron]"}, "shortest_distances_of_other_pairs_Å": {"Ni–Ni": 3.89}, "lowest_mixture_of_other_formulas": [{"formula": "WIr", "space_group": "Pmma", "share_of_atoms": 0.583, "formation_energy_eV_per_atom": -0.301, "structure_is_from": "the Materials Project"}, {"formula": "WIr2", "space_group": "Pnma", "share_of_atoms": 0.25, "formation_energy_eV_per_atom": -0.367, "structure_is_from": "Alexandria"}, {"formula": "WNi2Ir", "space_group": "Pmn2_1", "share_of_atoms": 0.167, "formation_energy_eV_per_atom": -0.214, "structure_is_from": "our own calculations"}], "energy_above_that_mixture_meV_per_atom": 71}, "notes_on_the_results": {"notes": ["No lower state came from starting with parallel or opposed spins."]}, "run_times": {"relaxation_and_ground_state": ["The learned potential PET-OMat, first guess at the structure, which DFT may not use (12 atoms): 9 s on 4 vCPUs (AMD EPYC).", "r²SCAN single point, 7 runs (12 atoms): from 16 s (189 k-points, light settings) to 51 s (189 k-points, spin-polarised, light settings) on 4 vCPUs (Intel Xeon), summing to 3.7 min.", "r²SCAN single point, 4 runs: from 6 s (12 atoms, 540 k-points) to 98 s (24 atoms, 160 k-points, spin-polarised, light settings) on 16 vCPUs, summing to 2.7 min.", "r²SCAN relaxation, 2 runs (12 atoms): 17 s (288 k-points, 5 steps) and 22 s (540 k-points, 4 steps) on 16 vCPUs (Intel Xeon).", "r²SCAN single point with band energies (12 atoms, 288 k-points, bands at 192 k-points): 9 s on 16 vCPUs (AMD EPYC).", "r²SCAN single point with density of states (12 atoms, 128 k-points, 1,024-point k-mesh for the density of states): 14 s on 16 vCPUs (Intel Xeon).", "r²SCAN+SOC single point with density of states (12 atoms, 128 k-points, 1,024-point k-mesh for the density of states): 22 s on 16 vCPUs (AMD EPYC).", "Together these used 81 vCPU-minutes."]}}